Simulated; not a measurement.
{"formula": "CaTa2O6", "space_group": "Pnma", "property": "the electronic and static permittivities, Born charges and optical vibrations at Γ", "method": {"name": "the dielectric response, starting from the crystal as relaxed in HSE06", "program": "our DFT code", "run_in": "HSE06", "by_quantity": ["birefringence: HSE06, of the electrons alone, at long wavelengths; in size", "refractive index: HSE06, of the electrons alone, at long wavelengths"], "in_general": "Perturbation theory gives the electronic permittivity and, except in most magnets, the Born charges. Where it can't take the ground state's functional, another stands in. Harmonic vibrations give the ions' part. Against measurements, r²SCAN's electronic permittivity was typically 5% off (HSE06's 2%), at worst 31% high or 66% low, and the top frequency 3%. Across 120 crystals, r²SCAN's static permittivity was typically 4% off below 20, and 21% above. Our DFT code gives the electrons' response and force constants. A repeat uses VASP. Our own scripts take slopes where runs give only forces or Berry phases, impose symmetry and sum rules, find the modes, and apply Gonze and Lee's formulas.", "caveats": ["Our DFT code calculated the response to a field and the vibrations at Γ by perturbation theory in HSE06, for the relaxed crystal. The force constants come from a coarser k-mesh than usual, and are corrected by the change that r²SCAN shows between the two. The field's k-mesh was a little too coarse. So the response is corrected by two thirds of the change that r²SCAN shows from that mesh to a converged one, since HSE06's electronic permittivity changed by about that share in our tests."]}, "structure": {"cell": {"a": 11.098, "b": 7.507, "c": 5.379}, "sites": [["Ca", "4c", 0.0409, 0.25, 0.0422], ["Ta", "8d", 0.1409, 0.5052, 0.5372], ["O", "4c", 0.1439, 0.25, 0.4481], ["O", "4c", 0.3776, 0.25, 0.1585], ["O", "8d", 0.0232, 0.5394, 0.272], ["O", "8d", 0.2136, 0.0594, 0.8663]], "relaxed_in": "HSE06", "starting_structure": "a measured one from the Crystallography Open Database"}, "values": {"electronic_permittivity": 4.24, "static_permittivity": 40.7, "refractive_index": 2.059, "birefringence": 0.153, "lowest_optical_vibration_at_Γ_in_cm⁻¹": 48, "highest_vibration_at_Γ_without_the_longitudinal_shift_in_cm⁻¹": 922, "highest_vibration_at_Γ_with_the_longitudinal_shift_in_cm⁻¹": 922}, "notes_on_the_results": {"notes": ["Our DFT code calculated the response to a field and the vibrations at Γ by perturbation theory in HSE06, for the relaxed crystal. The force constants come from a coarser k-mesh than usual, and are corrected by the change that r²SCAN shows between the two. The field's k-mesh was a little too coarse. So the response is corrected by two thirds of the change that r²SCAN shows from that mesh to a converged one, since HSE06's electronic permittivity changed by about that share in our tests. Uncorrected, its mean is 4.20.", "Electronic permittivity ε∞, with the ions held: 4.34 along a, 4.50 along b and 3.88 along c, with a mean of 4.24. Well below the gap and above the vibrations, the mean gives a refractive index of 2.059, and the birefringence is 0.153.", "Born charges in e, as means over directions: Ca +2.60 (principal values +2.26, +2.40 and +3.13), Ta +6.86 (principal values +5.41, +7.35 and +7.82), O1 −2.89 (principal values −5.84, −1.59 and −1.25), O2 −2.87 (principal values −5.55, −1.75 and −1.32), O3 −2.54 (principal values −3.70, −2.23 and −1.68), O4 −2.74 (principal values −5.27, −1.75 and −1.19).", "Static permittivity, with the ions free and the cell held: 41.3 along a, 64.7 along b and 16.1 along c, with a mean of 40.7. Of the 36.4 that the ions add to the mean, 12.6 comes from the vibration at 124 cm⁻¹ (kinetic energy 60% Ta and 31% O), 5.98 from that at 207 cm⁻¹ (58% O and 36% Ca) and 5.63 from that at 204 cm⁻¹ (65% O and 28% Ca). The lowest vibration that adds 0.1 or more is at 109 cm⁻¹ (64% Ta, 21% O and 15% Ca), and adds 3.77. The polar vibrations' mean frequency, weighted by what each adds and taken over inverse squares, is 155 cm⁻¹.", "Optical vibrations at Γ, without the longitudinal shift, run from 48 to 922 cm⁻¹, and number 105. The lowest one's kinetic energy is 93% Ta, and the highest one's 99% O. With the field that a long polar wave brings, the polar vibrations reach 909 cm⁻¹ at most, so the highest frequency is still the 922 of one that isn't polar."]}, "run_times": {"this_calculation": ["Our DFT code, HSE06 DFPT Γ-point phonons with their ground state (36 atoms, 12 k-points): 27 min on 32 vCPUs (AMD EPYC).", "Our DFT code, r²SCAN DFPT Γ-point phonons with their ground state, 2 runs (36 atoms): 5.0 min (12 k-points) and 15 min (24 k-points) on 16 vCPUs.", "Our DFT code, HSE06 single point (36 atoms, 8 k-points): 63 s on 16 vCPUs (AMD EPYC).", "Our DFT code, HSE06 DFPT permittivity and Born charges with their ground state (36 atoms, 8 k-points): 18 min on 16 vCPUs (AMD EPYC).", "Our DFT code, r²SCAN DFPT permittivity and Born charges with their ground state, 2 runs (36 atoms): 2.5 min (8 k-points) and 3.4 min (24 k-points, 128-point k-mesh for the field's response in a reduced basis) on 16 vCPUs.", "Together these used 27 vCPU-hours."]}}